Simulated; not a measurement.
{"formula": "BaSr4Te5", "space_group": "I4/mmm", "property": "band gap under pressure", "method": {"name": "r²SCAN+rVV10, from cells of slightly less and more volume with the shape and atoms relaxed, at 0 K", "program": "dft", "known_error": "In our tests of r²SCAN on nine mostly stiff crystals without moments, the gap's dE/d ln V was on average 1.0 eV from the measured one and its dE/dP 7 meV per GPa, though a soft crystal's error per GPa can be many times that."}, "notes": ["The slopes leave out spin–orbit coupling, which can change them.", "The remaining notes are on the crystal's structure and ground state.", "The gap in r²SCAN+rVV10 is typically 20 to 30% too narrow, by our tests.", "With spin–orbit coupling a gap in r²SCAN+rVV10 is usually too narrow, so it needn't be nearer the real one than the gap without."], "values": {"gap_slope_with_pressure_meV_per_GPa": -69.2, "gap_slope_with_log_volume_eV": 2.46, "least_direct_gap_slope_with_log_volume_eV": 2.44, "hydrostatic_bulk_modulus_GPa": 35.5}, "structure": {"cell": {"a": 4.773, "c": 33.679}, "sites": [["Ba", "2a", 0, 0, 0], ["Sr", "4e", 0, 0, 0.201], ["Sr", "4e", 0, 0, 0.3986], ["Te", "2b", 0, 0, 0.5], ["Te", "4e", 0, 0, 0.1026], ["Te", "4e", 0, 0, 0.2997]], "relaxed_in": "r²SCAN+rVV10", "starting_structure": "a calculated one from the Alexandria database"}, "ground_state": {"method": "r²SCAN+rVV10", "program": "dft", "energy_above_hull_meV_per_atom": 13, "band_gap_eV": 1.96, "band_gap_with_spin_orbit_eV": 1.69, "magnetic_order": "none"}, "notes_on_the_results": {"notes": ["With 2% less and more volume (steps of 0.02 in ln V), and the shape and atoms relaxed, the pressure changes by +0.74 and −0.68 GPa, which is a bulk modulus of 35.5 GPa. Each 1% of volume changes a by 0.33% and c by 0.33%.", "The r²SCAN+rVV10 gap changes by −50 meV when squeezed and by +48 meV when stretched, so dE/d ln V is 2.46 eV and dE/dP is −69.2 meV per GPa.", "The least direct gap changes by −50 meV when squeezed and by +48 meV when stretched, so its dE/d ln V is 2.44 eV and its dE/dP is −68.7 meV per GPa."]}, "run_times": {"this_property": ["r²SCAN+rVV10 relaxation in a fixed cell, 5 runs (10 atoms, 128 k-points): from 9 s (1 step) to 19 s (2 steps) on 16 vCPUs (AMD EPYC), summing to 68 s.", "r²SCAN+rVV10 single point with band energies, 3 runs (10 atoms, 25 k-points, bands at 24 k-points): 15 to 16 s each on 4 vCPUs (AMD EPYC), summing to 47 s.", "Together these used 21 vCPU-minutes."]}}